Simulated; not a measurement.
{"material": "ZrO2 with La on 3.12% of the cation sites, Al on 3.12% of the cation sites and compensating vacancies on 1.56% of the O sites, stress-free", "series": ["Fluorite oxides with 1 La on cation sites, 1 Al on cation sites and 1 anion vacancy, in a cell of 32 formula units, stress-free: the host changes", "ZrO2 with 1 La on cation sites, 1 X on cation sites and 1 anion vacancy, in a cell of 32 formula units, stress-free: the element X changes", "ZrO2 with n La on cation sites, n Al on cation sites and n anion vacancies, in a cell of 32 formula units, stress-free: the number n changes"], "method": "Plane-wave PAW DFT in our DFT code, with static nuclei, in a neutral periodic cell of 32 formula units, Zr30LaAlO63. Structures were searched with the learned potential PET-MAD, which also proposed the steps, and relaxed on r²SCAN+rVV10's forces at the k-point (¼, ¼, ¼). Values in r²SCAN, PBEsol and LDA are each relaxed again in that functional, on its own lattice, and HSE06's are single points on the r²SCAN+rVV10 structures. Energies, gaps and charges are taken on four k-points that include Γ, after a search for lower electronic states, which also tries spin in the main method, and in the others if the gap is narrow. A gap is between the last filled and the first empty level there, a defect's included. The smooth cutoff is centred at 570 eV, or 510 eV in HSE06. The cell's edges are free and its angles held. The polar phase's long axis is a, its polar and spacer layers alternate along b, and its polar axis is c. Space groups are those of the pure oxides. The starting state was tested for a plateau by relaxing its atoms further, towards 0.001 eV/Å, and then its cell if they moved, and any fall of over 0.5 meV per formula unit was kept. The reversed states and any minimum on a route weren't tested so. The cations are in one fixed quasi-random arrangement. Coordinations are Hoppe's effective ones, with their weighted bond lengths. The dopants' and vacancies' sites aren't searched again in the reversed state, so it can differ in energy. Uniform reversal is a climbing elastic band on which the rows of anions along c are held in step, as is the ions' net shift along a and b. The atoms are otherwise free. A barrier is its top over the starting state. That top wasn't tested for a second unstable direction, so a lower way may lie beside it. The polarisation is half the charge that a reversal moves along c, by Berry phases. Those phases, and the images' and the reversed state's energies, are at (¼, ¼, ¼). The steepest slope is the field along c at which the band's own path would run downhill throughout. Nothing is relaxed in a field, so it only estimates the intrinsic coercive field. Real films switch by nuclei and moving walls, at lower fields. The free path holds no atoms, and its barrier depends on the cell's size. It was searched with PET-MAD, on which its way between the saddles rests. The other methods have only the saddle that is highest in the main one.", "known_errors": ["The checks against measurements give mean differences, for r²SCAN+rVV10 unless another method is named. Our marks were set beforehand. A value's is in brackets, and changes between compositions or stresses have to be within 50% of their size, with 80% going the right way.", "The polarisation by the tetragonal route, against spontaneous ones inferred from Y-doped HfO2 films: 12% off on 3 values (mark 20%). This met our marks.", "That polarisation, against √3 times the remanent one of (111) HfO2 films with Ce, Y or Zr: 2.1 times as large on 5 values (mark 20%); the changes are 46% off; 2 of 2 go the right way. This missed our marks. A remanent value counts only the part of a film that is polar and switches.", "The steepest slope of a uniform reversal's energy against its polarisation, on the route where it's least, against the coercive fields along c of (111) HfO2 films with Ce, Y or Zr: 7.7 times as large on 5 values (mark 50%). This missed our marks. Films switch by nuclei and moving walls.", "Barriers have no measured values. Other dopants weren't checked, nor the effects of vacancies or strain.", "VASP's r²SCAN+rVV10 differs by 4% on 22 barriers (of 74 meV per formula unit on average).", "In undoped crystals, on 24 barriers (of 106 meV per formula unit on average), the differences from the RPA are 5% for r²SCAN+rVV10, 7% for r²SCAN, 5% for PBEsol, 9% for LDA and 12% for HSE06.", "The free path is searched twice, the second time harder, and the lower sound one is kept. ", "Our DFT code warns that the Berry phases' mesh is coarse, but 2×2×4 k-points changed 15 polarisations by 0.3% at most.", "Another quasi-random arrangement of the dopants changed 48 uniform barriers by 11% on average, and 37 meV per formula unit at most."], "doubts": ["Some of these results are doubtful; see the notes after them."], "starting_state": {"r²SCAN+rVV10": {"a_b_c_A": [5.27, 5.047, 5.1], "volume_per_cation_site_A3": 33.91, "by_element": {"La": {"coordination": 6.3, "bond_A": 2.414, "bader_charge_e": 2.12}, "Zr": {"coordination": 6.7, "bond_A": 2.143, "bader_charge_e": 2.69}, "Al": {"coordination": 4.7, "bond_A": 1.902, "bader_charge_e": 2.58}, "O": {"coordination": 3.3, "bond_A": 2.135, "bader_charge_e": -1.35}}, "mean_anion_shifts_from_fluorite_A": {"tetragonal_along_a": 0.344, "polar_along_c": 0.281, "antipolar_along_c": 0.31}}, "gap_eV": {"r²SCAN+rVV10": 3.9, "HSE06": 4.98}}, "uniform_reversal": {"by the tetragonal structure": {"motion": "The threefold oxygens go back through their fluorite sites, and the same layers end polar.", "barrier_meV_per_formula_unit": {"r²SCAN+rVV10": 27.2, "r²SCAN": 22.8, "PBEsol": 24.0, "LDA": 25.3, "HSE06": 19.3}, "polarisation_uC_per_cm2": {"r²SCAN+rVV10": 47.5, "r²SCAN": 45.1, "PBEsol": 47.9, "LDA": 50.0}, "steepest_slope_as_a_field_there_and_back_MV_per_cm": {"r²SCAN+rVV10": [8.7, 6.1], "r²SCAN": [8.1, 6.1], "PBEsol": [8.1, 5.7], "LDA": [9.3, 8.6]}, "reversed_state's_energy_meV_per_formula_unit": {"r²SCAN+rVV10": 19.5, "r²SCAN": 15.5, "PBEsol": 15.3, "LDA": 18.6}, "r²SCAN+rVV10": {"tetragonal_minimum": "yes", "note": "A structure on the way lies below both polar states, so they're only metastable against it.", "anions'_mean_travel_against_the_cations_A": 0.516, "effective_charge_of_an_anion_over_that_travel_e": -1.98, "images": {"charge_switched_uC_per_cm2": [0.0, 6.3, 12.2, 19.1, 31.3, 42.8, 53.3, 60.9, 67.9, 74.3, 81.1, 88.3, 95.0], "energy_meV_per_formula_unit": [0.0, 7.8, 16.7, 20.8, 16.4, 3.8, -4.9, 0.9, 13.2, 23.2, 27.2, 23.5, 19.5], "largest_force_left_eV_per_A": 0.06}}, "top": {"r²SCAN+rVV10": {"a_b_c_A": [5.263, 5.095, 5.104], "volume_per_cation_site_A3": 34.21, "by_element": {"La": {"coordination": 6.6, "bond_A": 2.373, "bader_charge_e": 2.13}, "Zr": {"coordination": 6.3, "bond_A": 2.134, "bader_charge_e": 2.69}, "Al": {"coordination": 4.4, "bond_A": 1.887, "bader_charge_e": 2.59}, "O": {"coordination": 3.2, "bond_A": 2.13, "bader_charge_e": -1.35}}, "mean_anion_shifts_from_fluorite_A": {"tetragonal_along_a": 0.324, "polar_along_c": -0.155, "antipolar_along_c": -0.142}}, "gap_eV": {"r²SCAN+rVV10": 3.99, "HSE06": 5.07}}}, "with the layers changing roles": {"motion": "The spacer layers turn polar as the polar ones turn into spacers. Halfway is the Pbcn structure, or the tetragonal one where the antipolar shift vanishes.", "barrier_meV_per_formula_unit": null, "polarisation_uC_per_cm2": {"r²SCAN+rVV10": 47.5, "r²SCAN": 45.1, "PBEsol": 47.8, "LDA": 49.9}, "reversed_state's_energy_meV_per_formula_unit": {"r²SCAN+rVV10": 17.3, "r²SCAN": 13.9, "PBEsol": 15.0, "LDA": 18.5}, "no_field": "The r²SCAN+rVV10 band left this route.", "antipolar_shift_near_halfway_A": {"r²SCAN+rVV10": 0.03, "r²SCAN": 0.06, "PBEsol": 0.03, "LDA": 0.01}, "r²SCAN+rVV10": {"anions'_mean_travel_against_the_cations_A": 0.517, "effective_charge_of_an_anion_over_that_travel_e": -1.98, "images": {"charge_switched_uC_per_cm2": [0.0, 7.2, 12.5, 21.2, 33.4, 42.4, 37.9, 30.8, 43.1, 61.5, 74.4, 85.5, 95.0], "energy_meV_per_formula_unit": [0.0, 8.2, 18.4, 28.2, 41.2, 63.0, 49.0, 34.8, 27.2, 22.0, 34.5, 26.0, 17.3], "largest_force_left_eV_per_A": 0.08}}, "top": {"r²SCAN+rVV10": {"a_b_c_A": [5.382, 5.073, 5.113], "volume_per_cation_site_A3": 34.9, "by_element": {"La": {"coordination": 6.4, "bond_A": 2.399, "bader_charge_e": 2.13}, "Zr": {"coordination": 5.8, "bond_A": 2.11, "bader_charge_e": 2.69}, "Al": {"coordination": 5.6, "bond_A": 1.95, "bader_charge_e": 2.6}, "O": {"coordination": 2.9, "bond_A": 2.109, "bader_charge_e": -1.35}}, "mean_anion_shifts_from_fluorite_A": {"tetragonal_along_a": 0.382, "polar_along_c": 0.056, "antipolar_along_c": 0.201}}, "gap_eV": {"r²SCAN+rVV10": 3.88, "HSE06": 4.94}}}, "across the cation planes": {"motion": "The threefold oxygens go on through a plane of cations, by the Pbcm structure. That moves charge the opposite way to the other two routes.", "barrier_meV_per_formula_unit": {"r²SCAN+rVV10": 121.7, "r²SCAN": 132.2, "PBEsol": 124.0, "LDA": 121.3, "HSE06": 149.3}, "polarisation_uC_per_cm2": {"r²SCAN+rVV10": 66.6, "r²SCAN": 68.1, "PBEsol": 66.9, "LDA": 67.0}, "steepest_slope_as_a_field_there_and_back_MV_per_cm": {"r²SCAN+rVV10": [15.4, 12.6], "r²SCAN": [16.4, 13.3], "PBEsol": [15.7, 13.2], "LDA": [15.7, 13.3]}, "reversed_state's_energy_meV_per_formula_unit": {"r²SCAN+rVV10": 0.9, "r²SCAN": -0.8, "PBEsol": -0.6, "LDA": 0.4}, "r²SCAN+rVV10": {"anions'_mean_travel_against_the_cations_A": 0.714, "effective_charge_of_an_anion_over_that_travel_e": -2.0, "images": {"charge_switched_uC_per_cm2": [0.0, 8.8, 20.4, 33.9, 49.6, 65.9, 86.7, 103.7, 117.2, 126.2, 133.1], "energy_meV_per_formula_unit": [0.0, 9.2, 42.9, 80.3, 109.4, 121.6, 101.7, 61.0, 30.6, 8.2, 0.9], "largest_force_left_eV_per_A": 0.06}}, "top": {"r²SCAN+rVV10": {"a_b_c_A": [5.293, 5.0, 5.022], "volume_per_cation_site_A3": 33.23, "by_element": {"La": {"coordination": 6.3, "bond_A": 2.43, "bader_charge_e": 2.12}, "Zr": {"coordination": 6.1, "bond_A": 2.127, "bader_charge_e": 2.67}, "Al": {"coordination": 4.8, "bond_A": 1.91, "bader_charge_e": 2.59}, "O": {"coordination": 3.0, "bond_A": 2.109, "bader_charge_e": -1.35}}, "mean_anion_shifts_from_fluorite_A": {"tetragonal_along_a": 0.339, "polar_along_c": 0.62, "antipolar_along_c": 0.632}}, "gap_eV": {"r²SCAN+rVV10": 3.83, "HSE06": 4.89}}}}, "easiest_uniform_route": {"r²SCAN+rVV10": "by the tetragonal structure", "r²SCAN": "by the tetragonal structure", "PBEsol": "by the tetragonal structure", "LDA": "by the tetragonal structure", "HSE06": "by the tetragonal structure"}, "lowest_free_path_found": {"search": "PET-MAD relaxed 14 paths, towards 3 reversed states. The one that was kept, by its r²SCAN+rVV10 top, began as the route with the layers changing roles, taken as a moving front. It has 2 high summits in PET-MAD, of which r²SCAN+rVV10 refined 1.", "barrier_meV_per_formula_unit": {"r²SCAN+rVV10": 22.5, "r²SCAN": 18.2, "PBEsol": 20.6, "LDA": 23.3, "HSE06": 15.1}, "r²SCAN+rVV10": {"barrier_eV_per_cell": 0.72, "barrier_over_the_lowest_uniform_one": 0.83, "rows_of_oxygen_at_the_top": {"under a fifth of the way": 1, "on their way": 3, "over four fifths of the way": 12}}, "top": {"r²SCAN+rVV10": {"a_b_c_A": [5.26, 5.095, 5.107], "volume_per_cation_site_A3": 34.22, "by_element": {"La": {"coordination": 6.3, "bond_A": 2.387, "bader_charge_e": 2.13}, "Zr": {"coordination": 6.4, "bond_A": 2.135, "bader_charge_e": 2.69}, "Al": {"coordination": 4.2, "bond_A": 1.858, "bader_charge_e": 2.59}, "O": {"coordination": 3.2, "bond_A": 2.129, "bader_charge_e": -1.35}}, "mean_anion_shifts_from_fluorite_A": {"tetragonal_along_a": 0.339, "polar_along_c": -0.162, "antipolar_along_c": 0.182}}, "gap_eV": {"r²SCAN+rVV10": 4.05, "HSE06": 5.14}}}, "changes": {"from": "ZrO2, stress-free", "the barrier to uniform reversal by the tetragonal structure, in meV per formula unit": {"r²SCAN+rVV10": -15.0, "r²SCAN": -18.0, "PBEsol": -17.5, "LDA": -13.7, "HSE06": -21.8, "methods_agree_on_the_sign": "yes"}, "the barrier to uniform reversal across the cation planes, in meV per formula unit": {"r²SCAN+rVV10": -7.4, "r²SCAN": -10.2, "PBEsol": -10.8, "LDA": -9.4, "HSE06": -14.5, "methods_agree_on_the_sign": "yes"}, "the barrier on the lowest free path found, in meV per formula unit": {"r²SCAN+rVV10": -19.7, "r²SCAN": -22.6, "PBEsol": -21.0, "LDA": -15.0, "HSE06": -25.8, "methods_agree_on_the_sign": "yes", "note": "The two paths lead to different reversed states, by different routes, which the methods can rank differently. The two paths differ in kind, as only one has its rows in step at its top."}, "the polarisation that reverses by the tetragonal structure, in μC/cm²": {"r²SCAN+rVV10": -6.2, "r²SCAN": -6.6, "PBEsol": -6.6, "LDA": -6.4, "methods_agree_on_the_sign": "yes"}, "the polarisation that reverses across the cation planes, in μC/cm²": {"r²SCAN+rVV10": 0.1, "r²SCAN": 0.3, "PBEsol": 0.7, "LDA": 0.9, "methods_agree_on_the_sign": "too close to tell"}}, "r²SCAN+rVV10_structure_at_the_top_by_the_tetragonal_structure": {"cell_A": [[10.526, 0.0, 0.0], [0.0, 10.191, 0.0], [0.0, 0.0, 10.207]], "fractional_positions": {"La": "0.9969 0.9998 0.0247", "Zr": "0.9972 0.0113 0.5322; 0.0105 0.2475 0.2752; 0.0147 0.2534 0.7744; 0.9927 0.5086 0.0356; 0.9884 0.5016 0.5200; 0.0041 0.7448 0.2892; 0.0285 0.7327 0.7664; 0.2600 0.0058 0.2773; 0.2616 0.0126 0.7788; 0.2426 0.2526 0.0296; 0.2432 0.2594 0.5169; 0.2700 0.5117 0.7852; 0.2372 0.7342 0.0437; 0.2457 0.7492 0.5185; 0.4887 0.0069 0.0287; 0.4848 0.0080 0.5314; 0.5075 0.2438 0.2786; 0.5105 0.2542 0.7782; 0.4900 0.5105 0.0343; 0.4843 0.5043 0.5226; 0.5066 0.7424 0.2813; 0.5176 0.7483 0.7783; 0.7564 0.0086 0.2830; 0.7442 0.0173 0.7665; 0.7376 0.2433 0.0286; 0.7413 0.2533 0.5252; 0.7562 0.5049 0.2768; 0.7675 0.5145 0.7809; 0.7371 0.7439 0.0372; 0.7503 0.7566 0.5329", "Al": "0.2639 0.4957 0.2738", "O": "0.1471 0.1196 0.1563; 0.1071 0.1248 0.4014; 0.1479 0.1183 0.6452; 0.1183 0.1296 0.8907; 0.0712 0.3435 0.1056; 0.1672 0.3746 0.3625; 0.0808 0.3541 0.6118; 0.1786 0.3615 0.8669; 0.1482 0.5929 0.1718; 0.0936 0.6369 0.4246; 0.1537 0.6196 0.6608; 0.1196 0.6152 0.9117; 0.0897 0.8319 0.1345; 0.1632 0.8673 0.3757; 0.0907 0.8577 0.6218; 0.1527 0.8653 0.8769; 0.3922 0.1398 0.1518; 0.3568 0.1294 0.4030; 0.3947 0.1433 0.6525; 0.3601 0.1423 0.9037; 0.3288 0.4043 0.1309; 0.4106 0.3797 0.3822; 0.3301 0.4022 0.6260; 0.4261 0.4035 0.8762; 0.3931 0.6463 0.1458; 0.3415 0.6184 0.3889; 0.4037 0.6475 0.6432; 0.3667 0.6478 0.8995; 0.3279 0.9024 0.1149; 0.4110 0.8829 0.3810; 0.3342 0.9008 0.6217; 0.4278 0.9048 0.8628; 0.6389 0.1083 0.1480; 0.6053 0.1123 0.3988; 0.6392 0.1276 0.6458; 0.6045 0.1209 0.8986; 0.5786 0.3525 0.1203; 0.6665 0.3540 0.3686; 0.5807 0.3647 0.6215; 0.6795 0.3575 0.8663; 0.6374 0.6108 0.1523; 0.6013 0.6113 0.3991; 0.6543 0.6291 0.6532; 0.6159 0.6175 0.9022; 0.5765 0.8523 0.1245; 0.6647 0.8564 0.3800; 0.5978 0.8766 0.6367; 0.6891 0.8666 0.8840; 0.8794 0.1492 0.1590; 0.8575 0.1349 0.4058; 0.8933 0.1398 0.6499; 0.8540 0.1337 0.8925; 0.8244 0.4060 0.1086; 0.9135 0.3954 0.3656; 0.8292 0.4003 0.6196; 0.9311 0.4133 0.8621; 0.8909 0.6355 0.1567; 0.8478 0.6336 0.4034; 0.9026 0.6332 0.6488; 0.8717 0.6642 0.9006; 0.8287 0.8871 0.1357; 0.9104 0.8911 0.3896; 0.8514 0.8889 0.6534"}}, "notes_on_the_results": {"doubts": ["A force of 0.08 eV/Å is left in the top of the route with the layers changing roles.", "In r²SCAN+rVV10 the band with the layers changing roles doubles back, so its top (63.0 meV per formula unit) isn't counted as this route's barrier, and nor are the other methods'.", "On the free path HSE06 has only a point at the r²SCAN+rVV10 top, and is much lower there. Its own top may lie elsewhere on that path and be higher."]}, "run_times": ["tighter r²SCAN+rVV10 relaxations of the phases in our DFT code, 12 runs (95 atoms): 56 to 153 s each on 8 vCPUs (AMD EPYC, Intel Xeon).", "one route's r²SCAN+rVV10 relaxations and elastic bands in our DFT code, with starts and steps from PET-MAD, 5 runs (95 atoms): 633 to 1,490 s each on 8 vCPUs (AMD EPYC, Intel Xeon).", "a search for paths with PET-MAD, and its r²SCAN+rVV10 saddles in our DFT code, 2 runs (95 atoms): 1,717 to 1,900 s each on 16 vCPUs (Intel Xeon).", "r²SCAN+rVV10 single points in our DFT code, with a search for lower electronic states and Bader charges (95 atoms): 1,094 s on 8 vCPUs (AMD EPYC).", "the phases, bands and saddle relaxed again in r²SCAN, in our DFT code, with steps from PET-MAD (95 atoms): 4,176 s on 8 vCPUs (Intel Xeon).", "tighter r²SCAN relaxations of the phases in our DFT code (95 atoms): 389 s on 8 vCPUs (Intel Xeon).", "r²SCAN single points in our DFT code, with a search for lower electronic states (95 atoms): 1,458 s on 8 vCPUs (Intel Xeon).", "the phases, bands and saddle relaxed again in PBEsol, in our DFT code, with steps from PET-MAD (95 atoms): 1,521 s on 8 vCPUs (AMD EPYC).", "tighter PBEsol relaxations of the phases in our DFT code (95 atoms): 145 s on 8 vCPUs (AMD EPYC).", "PBEsol single points in our DFT code, with a search for lower electronic states (95 atoms): 228 s on 8 vCPUs (Intel Xeon).", "the phases, bands and saddle relaxed again in LDA, in our DFT code, with steps from PET-MAD (95 atoms): 1,652 s on 8 vCPUs (AMD EPYC).", "tighter LDA relaxations of the phases in our DFT code (95 atoms): 217 s on 8 vCPUs (Intel Xeon).", "LDA single points in our DFT code, with a search for lower electronic states (95 atoms): 224 s on 8 vCPUs (Intel Xeon).", "HSE06 single points in our DFT code, with a search for lower electronic states (95 atoms): 1,440 s on 16 vCPUs (AMD EPYC).", "r²SCAN+rVV10 single points in our DFT code, with a search for lower electronic states and Berry phases (95 atoms): 1,674 s on 8 vCPUs (AMD EPYC).", "r²SCAN single points in our DFT code, with a search for lower electronic states and Berry phases (95 atoms): 1,461 s on 8 vCPUs (AMD EPYC).", "PBEsol single points in our DFT code, with a search for lower electronic states and Berry phases (95 atoms): 1,032 s on 8 vCPUs (Intel Xeon).", "LDA single points in our DFT code, with a search for lower electronic states and Berry phases (95 atoms): 440 s on 8 vCPUs (AMD EPYC).", "r²SCAN+rVV10 single points in our DFT code, with a search for lower electronic states, 2 runs (95 atoms): 230 to 326 s each on 8 vCPUs (Intel Xeon).", "HSE06 single points in our DFT code, with a search for lower electronic states, 2 runs (95 atoms): 12 s each on one H100."]}